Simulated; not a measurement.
{"formula": "La8CoNi2Ru", "space_group": "P2/m", "property": "magnetic ground state among collinear orders", "method": {"name": "r²SCAN", "program": "dft", "known_error": "On metals of V to Ni other than oxides and halides in our tests, it told rightly whether a magnet has a net moment or is an antiferromagnet in 82 of 96, made strong magnets' net moments 14% too large on average, and gave moments to 13 of 22 that have no magnetic order. Its competing phases and elements may have used any of our builds. Put on one zero, their energies agreed within 0.13 meV per atom in nine of ten, but about one magnetic run in fifty ended in another state."}, "notes": ["r²SCAN puts the magnetic metals Cr, Fe and Co too low in energy beside many of their compounds, so one that has been made can seem unstable, most of all where that element is among its competing phases."], "values": {"magnetic_order": "none", "kind_of_order_is_decided_in_this_method": true, "net_moment_μB_per_formula_unit": 0.0}, "structure": {"cell": {"a": 6.439, "b": 8.438, "c": 6.804, "beta": 92.66}, "sites": [["La", "2m", 0.3709, 0, 0.2607], ["La", "2n", 0.3737, 0.5, 0.2603], ["La", "4o", 0.1365, 0.2439, 0.7785], ["Co", "1a", 0, 0, 0], ["Ni", "2l", 0.5, 0.2495, 0.5], ["Ru", "1b", 0, 0.5, 0]], "relaxed_in": "r²SCAN", "starting_structure": "a calculated one from the Alexandria database"}, "ground_state": {"method": "r²SCAN", "program": "dft", "energy_above_hull_meV_per_atom": 69}, "notes_on_the_results": {"notes": ["No lower state came from starting with parallel spins."]}}